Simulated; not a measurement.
{"material": "Tl(0001) on NbN(001) (rock salt structure)", "family": "metal films on conducting carbides and nitrides", "design": {"metal": "Tl(0001)", "substrate": "NbN(001)"}, "interface": "Tl(0001) on NbN(001) (rock salt structure)", "metal_structure": "hcp", "model": "A clean film on a clean face, at 0 K. It is strained to a common cell with at least six of its atoms to a layer, and never to a smaller one or a multiple of that, even where the two lattices match, so it usually meets the face at many different sites. The work of adhesion is the work to part them, or twice the metal's surface energy if that is less. The contact angle follows from it by the Young–Dupré equation.", "method": "r²SCAN+rVV10 with PAW at 450 eV, in the DFT code. The learned potential PET-MAD searched for the face's reconstruction and the film's placing, and DFT relaxed the lowest that it found, with the ceramic's lower half held and the film's outer layers rigid. There is no dipole correction. Each material's crystal and surface energy, and an insulator's band edges, were calculated once beforehand, and aren't among this design's timed runs.", "check_against_measurements": {"summary": "The work of adhesion was compared with published wetting, mostly read at second hand (Samsonov 1980, Xiao 1996, Nicholas 1998, Frage 2002, and others). Nearly all is of liquid drops, whose works were divided by 0.78, the median ratio of the liquids' measured tensions to the calculated surface energies. Only six pairs on these crystals were scored, too few for a verdict. Changes between Ag, Cu, Co and Ni on TiN were 0.89 J/m² off, against 1.68 for predicting none. The one change of substrate was 2.7 J/m² off, against a single doubtful angle for Co on ZrN, so the least change is supported only for a change of metal. On TiN and TiC, Ag, Cu, Co and Sn came out 0.5 to 1.2 J/m² too high. Pairs that reacted in the laboratory or were disputed were left out, though some are allowed here, such as Co on TiC. The angle was not scored, and the height is unchecked. Those six are all on the rock salt structure. Two that were found later, Cu on Mo₂C and Ag on Ti₂SnC, were missed by 0.1 and 0.2 J/m². The second was calculated to wet fully, so its value is just twice silver's surface energy. The other structures are unchecked, as are films of Sb, Bi and compounds.", "properties": {"work of adhesion": {"bar": "missed, with an error in a change of 1.30 J/m² where at most 0.45 was allowed, on 4 independent changes where 8 were needed", "least_change_taken_as_resolved": "1.5 J/m²"}}}, "work_of_adhesion_J_per_m2": 0.94, "work_to_part_J_per_m2": 1.01, "work_to_part_before_sides_relax_J_per_m2": 1.15, "work_to_part_by_PET_MAD_J_per_m2": 0.55, "given_back_as_sides_relax_J_per_m2": {"film": 0.01, "ceramic": 0.13}, "contact_angle_degrees": 0, "metal_surface_energy_J_per_m2": 0.47, "ceramic_surface_energy_mean_of_both_faces_J_per_m2": 1.52, "first_layer_above_highest_ceramic_atom_angstrom": 2.78, "first_layer_to_nearest_ceramic_atom": {"Tl–N": {"least_angstrom": 3.13, "mean_angstrom": 3.34, "film_atoms": 9, "film_atoms_near_the_least": 7, "near_means_within_angstrom": 0.35}, "Tl–Nb": {"least_angstrom": 3.07, "mean_angstrom": 3.16, "film_atoms": 9, "film_atoms_near_the_least": 9, "near_means_within_angstrom": 0.35}}, "in_the_top_angstrom_of_a_cell_of_the_bare_face": "1 N and 1 Nb", "area_angstrom2": 96.9, "film_principal_strains": [0.0304, -0.0085], "angle_as_laid_between_film_shortest_in_plane_bond_and_face_shortest_repeat_degrees": 0.0, "k_mesh": [4, 2, 1], "structure_relaxed_by_PET_MAD": {"cell_angstrom": [[-6.227, 0.0, 0.0], [-3.113, -15.567, 0.0], [0.0, 0.0, 29.087]], "elements": ["N", "N", "N", "N", "N", "N", "N", "N", "N", "N", "Nb", "Nb", "Nb", "Nb", "Nb", "Nb", "Nb", "Nb", "Nb", "Nb", "N", "N", "N", "N", "N", "N", "N", "N", "N", "N", "Nb", "Nb", "Nb", "Nb", "Nb", "Nb", "Nb", "Nb", "Nb", "Nb", "N", "N", "N", "N", "N", "N", "N", "N", "N", "N", "Nb", "Nb", "Nb", "Nb", "Nb", "Nb", "Nb", "Nb", "Nb", "Nb", "N", "N", "N", "N", "N", "N", "N", "N", "N", "N", "Nb", "Nb", "Nb", "Nb", "Nb", "Nb", "Nb", "Nb", "Nb", "Nb", "Tl", "Tl", "Tl", "Tl", "Tl", "Tl", "Tl", "Tl", "Tl", "Tl", "Tl", "Tl", "Tl", "Tl", "Tl", "Tl", "Tl", "Tl", "Tl", "Tl", "Tl", "Tl", "Tl", "Tl", "Tl", "Tl", "Tl", "Tl", "Tl", "Tl", "Tl", "Tl", "Tl", "Tl", "Tl", "Tl"], "positions_angstrom": [[-4.687, -10.89, 5.5], [-4.687, -7.777, 5.5], [-4.687, -4.663, 5.5], [-4.687, -1.55, 5.5], [-7.8, -10.89, 5.5], [-1.574, -7.777, 5.5], [-1.573, -4.663, 5.5], [-1.573, -1.55, 5.5], [-4.687, -14.003, 5.5], [-7.8, -14.003, 5.5], [-6.245, -12.448, 5.794], [-6.245, -9.334, 5.794], [-6.245, -6.221, 5.794], [-6.245, -3.107, 5.794], [-3.132, -12.448, 5.794], [-3.132, -9.334, 5.794], [-3.132, -6.221, 5.794], [-3.132, -3.107, 5.794], [-6.245, -15.561, 5.794], [-3.132, -15.561, 5.794], [-6.227, -12.454, 7.846], [-6.227, -9.34, 7.846], [-6.227, -6.227, 7.846], [-6.227, -3.113, 7.846], [-3.113, -12.454, 7.846], [-3.114, -9.34, 7.846], [-3.113, -6.227, 7.846], [-3.113, -3.113, 7.846], [-3.113, 0.0, 7.846], [0.0, 0.0, 7.846], [-4.67, -10.897, 7.847], [-4.67, -7.784, 7.847], [-4.67, -4.67, 7.847], [-4.67, -1.557, 7.847], [-7.784, -10.897, 7.847], [-1.557, -7.784, 7.847], [-1.557, -4.67, 7.847], [-1.557, -1.557, 7.847], [-4.67, -14.011, 7.847], [-7.784, -14.011, 7.847], [-4.763, -10.977, 10.048], [-4.58, -7.674, 10.05], [-4.766, -4.751, 10.046], [-4.582, -1.453, 10.051], [-7.693, -10.785, 10.048], [-1.65, -7.862, 10.046], [-1.466, -4.563, 10.046], [-1.651, -1.642, 10.048], [-4.581, -13.898, 10.049], [-7.878, -14.097, 10.047], [-6.326, -12.528, 10.211], [-6.137, -9.237, 10.213], [-6.322, -6.3, 10.216], [-6.14, -3.014, 10.218], [-3.02, -12.353, 10.208], [-3.206, -9.413, 10.218], [-3.024, -6.122, 10.21], [-3.206, -3.192, 10.215], [-3.021, 0.101, 10.209], [-0.098, -0.073, 10.214], [-6.213, -12.452, 12.373], [-6.232, -9.361, 12.38], [-6.21, -6.227, 12.377], [-6.232, -3.136, 12.386], [-3.122, -12.474, 12.369], [-3.105, -9.338, 12.383], [-3.126, -6.246, 12.367], [-3.107, -3.114, 12.378], [-6.239, -15.589, 12.369], [-9.328, -15.566, 12.377], [-4.642, -10.882, 12.21], [-4.7, -7.824, 12.21], [-4.648, -4.652, 12.207], [-4.704, -1.588, 12.213], [-7.808, -10.928, 12.21], [-7.759, -7.776, 12.207], [-1.577, -4.697, 12.208], [-1.528, -1.545, 12.21], [-4.696, -14.05, 12.21], [-7.757, -13.992, 12.208], [-7.796, -6.25, 15.292], [-10.9, -4.543, 15.398], [-7.795, -2.75, 15.317], [-7.786, -9.741, 15.318], [-10.887, -7.96, 15.4], [-7.793, -13.226, 15.362], [-10.895, -11.395, 15.37], [-14.003, -16.668, 15.381], [-10.894, -14.828, 15.363], [-9.582, -6.15, 18.085], [-6.497, -4.397, 18.071], [-9.586, -2.727, 18.092], [-9.578, -9.572, 18.088], [-6.495, -7.885, 18.074], [-9.58, -13.006, 18.084], [-12.702, -11.382, 18.076], [-9.597, -16.475, 18.075], [-12.702, -14.855, 18.087], [-7.602, -6.106, 20.829], [-10.715, -4.376, 20.829], [-7.602, -2.646, 20.829], [-7.602, -9.565, 20.829], [-10.715, -7.835, 20.829], [-7.602, -13.024, 20.829], [-10.715, -11.295, 20.829], [-13.829, -16.484, 20.829], [-10.715, -14.754, 20.829], [-9.678, -6.106, 23.587], [-6.564, -4.376, 23.587], [-9.678, -2.646, 23.587], [-9.678, -9.565, 23.587], [-6.564, -7.835, 23.587], [-9.678, -13.024, 23.587], [-12.791, -11.295, 23.587], [-9.678, -16.484, 23.587], [-12.791, -14.754, 23.587]]}, "structure_relaxed_by_DFT": {"cell_angstrom": [[-6.227, 0.0, 0.0], [-3.113, -15.567, 0.0], [0.0, 0.0, 29.087]], "elements": ["N", "N", "N", "N", "N", "N", "N", "N", "N", "N", "Nb", "Nb", "Nb", "Nb", "Nb", "Nb", "Nb", "Nb", "Nb", "Nb", "N", "N", "N", "N", "N", "N", "N", "N", "N", "N", "Nb", "Nb", "Nb", "Nb", "Nb", "Nb", "Nb", "Nb", "Nb", "Nb", "N", "N", "N", "N", "N", "N", "N", "N", "N", "N", "Nb", "Nb", "Nb", "Nb", "Nb", "Nb", "Nb", "Nb", "Nb", "Nb", "N", "N", "N", "N", "N", "N", "N", "N", "N", "N", "Nb", "Nb", "Nb", "Nb", "Nb", "Nb", "Nb", "Nb", "Nb", "Nb", "Tl", "Tl", "Tl", "Tl", "Tl", "Tl", "Tl", "Tl", "Tl", "Tl", "Tl", "Tl", "Tl", "Tl", "Tl", "Tl", "Tl", "Tl", "Tl", "Tl", "Tl", "Tl", "Tl", "Tl", "Tl", "Tl", "Tl", "Tl", "Tl", "Tl", "Tl", "Tl", "Tl", "Tl", "Tl", "Tl"], "positions_angstrom": [[-4.687, -10.89, 5.5], [-4.687, -7.777, 5.5], [-4.687, -4.663, 5.5], [-4.687, -1.55, 5.5], [-7.8, -10.89, 5.5], [-1.574, -7.777, 5.5], [-1.573, -4.663, 5.5], [-1.573, -1.55, 5.5], [-4.687, -14.003, 5.5], [-7.8, -14.003, 5.5], [-6.245, -12.448, 5.794], [-6.245, -9.334, 5.794], [-6.245, -6.221, 5.794], [-6.245, -3.107, 5.794], [-3.132, -12.448, 5.794], [-3.132, -9.334, 5.794], [-3.132, -6.221, 5.794], [-3.132, -3.107, 5.794], [-6.245, -15.561, 5.794], [-3.132, -15.561, 5.794], [-6.227, -12.454, 7.846], [-6.227, -9.34, 7.846], [-6.227, -6.227, 7.846], [-6.227, -3.113, 7.846], [-3.113, -12.454, 7.846], [-3.114, -9.34, 7.846], [-3.113, -6.227, 7.846], [-3.113, -3.113, 7.846], [-3.113, 0.0, 7.846], [0.0, 0.0, 7.846], [-4.67, -10.897, 7.847], [-4.67, -7.784, 7.847], [-4.67, -4.67, 7.847], [-4.67, -1.557, 7.847], [-7.784, -10.897, 7.847], [-1.557, -7.784, 7.847], [-1.557, -4.67, 7.847], [-1.557, -1.557, 7.847], [-4.67, -14.011, 7.847], [-7.784, -14.011, 7.847], [-4.663, -11.046, 10.046], [-4.664, -7.626, 10.04], [-4.665, -4.819, 10.039], [-4.66, -1.411, 10.049], [-7.797, -10.743, 10.038], [-1.569, -7.933, 10.051], [-1.563, -4.519, 10.049], [-1.567, -1.704, 10.039], [-4.676, -13.861, 10.038], [-7.786, -14.158, 10.039], [-6.378, -12.443, 10.169], [-6.077, -9.333, 10.178], [-6.378, -6.225, 10.192], [-6.082, -3.113, 10.183], [-2.964, -12.464, 10.129], [-3.282, -9.341, 10.097], [-2.958, -6.222, 10.097], [-3.267, -3.117, 10.103], [-2.961, 0.015, 10.127], [-0.149, -0.01, 10.164], [-6.173, -12.484, 12.38], [-6.279, -9.349, 12.408], [-6.157, -6.221, 12.415], [-6.275, -3.108, 12.413], [-3.13, -12.431, 12.303], [-3.125, -9.34, 12.228], [-3.115, -6.226, 12.223], [-3.118, -3.112, 12.242], [-6.232, -15.582, 12.295], [-9.289, -15.54, 12.378], [-4.779, -10.868, 12.179], [-4.734, -7.826, 12.173], [-4.726, -4.61, 12.174], [-4.768, -1.576, 12.179], [-7.763, -10.954, 12.16], [-7.699, -7.739, 12.175], [-1.475, -4.72, 12.178], [-1.529, -1.519, 12.162], [-4.592, -14.062, 12.173], [-7.715, -13.952, 12.174], [-7.788, -6.172, 15.146], [-10.818, -4.451, 15.251], [-7.771, -2.709, 15.163], [-7.798, -9.63, 15.131], [-10.816, -7.892, 15.243], [-7.764, -13.094, 15.194], [-10.824, -11.356, 15.231], [-13.942, -16.553, 15.223], [-10.867, -14.811, 15.203], [-9.726, -6.129, 17.821], [-6.628, -4.374, 17.786], [-9.737, -2.695, 17.822], [-9.731, -9.557, 17.818], [-6.628, -7.85, 17.776], [-9.724, -13.007, 17.807], [-12.854, -11.324, 17.788], [-9.73, -16.468, 17.793], [-12.839, -14.799, 17.804], [-7.752, -6.164, 20.363], [-10.865, -4.435, 20.363], [-7.752, -2.705, 20.363], [-7.752, -9.624, 20.363], [-10.865, -7.894, 20.363], [-7.752, -13.083, 20.363], [-10.865, -11.354, 20.363], [-13.979, -16.543, 20.363], [-10.865, -14.813, 20.363], [-9.828, -6.164, 23.122], [-6.714, -4.435, 23.122], [-9.828, -2.705, 23.122], [-9.828, -9.624, 23.122], [-6.714, -7.894, 23.122], [-9.828, -13.083, 23.122], [-12.941, -11.354, 23.122], [-9.828, -16.543, 23.122], [-12.941, -14.813, 23.122]]}, "work_of_adhesion_is_capped": "The calculated work to part is larger than the metal's own work of cohesion, so the work of adhesion is the latter. The work to part is the interface's, and a margin of under about 0.1 J/m² doesn't settle which would break first.", "run_times": ["search of a film's placings with PET-MAD (116 atoms): 115 s on 16 vCPUs (AMD EPYC).", "r²SCAN+rVV10 relaxation of a slab, 5 runs (36 to 116 atoms): 48 to 1,441 s each on 16 vCPUs (AMD EPYC, Intel Xeon)."]}